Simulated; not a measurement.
{"material": "amorphous Fe₆₅Co₁₇Nb₁₃Zr₅", "nominal_atomic_percent": {"Co": 17.0, "Fe": 65.0, "Nb": 13.0, "Zr": 5.0}, "how_its_cells_were_made": "The learned potential PET-OMat-S 1.0 cooled 4 melts of about 100 atoms (starting temperature 1700 to 1900 K) at 14 to 15 K/ps, with its pressure corrected to DFT's, to 45% of their starting temperature, and then to 300 K in a few ps. VASP, in r²SCAN at one k-point, with collinear spin from a ferromagnetic start, then relaxed each glass's atoms and volume at 0 K. So fast a quench leaves more disorder than a real glass has, and the composition may really crystallise or unmix.", "cell": "Number 1 of 4. One cell's values scatter about the glass's.", "atoms_in_the_cell": {"Co": 17, "Fe": 65, "Nb": 13, "Zr": 5}, "structure": {"method": "A learned potential's quench, relaxed in r²SCAN by VASP.", "cubic_cell_side_angstrom": 10.952, "positions_angstrom": {"Co": [[6.0, 9.92, 1.66], [6.24, 1.44, 2.61], [7.3, 7.87, 8.75], [8.78, 6.92, 0.23], [2.01, 5.04, 0.45], [4.45, 7.1, 5.52], [8.54, 10.67, 1.71], [1.24, 6.41, 2.52], [10.87, 0.04, 9.11], [7.81, 3.81, 3.05], [10.12, 4.63, 10.51], [2.52, 2.98, 5.8], [1.39, 3.64, 9.54], [7.91, 5.3, 9.25], [4.54, 8.27, 7.6], [0.34, 6.35, 6.82], [7.52, 9.25, 10.64]], "Fe": [[5.94, 2.87, 0.72], [8.3, 6.27, 6.89], [9.01, 9.57, 8.28], [5.46, 1.99, 9.1], [1.91, 0.46, 1.67], [7.88, 2.72, 9.58], [9.85, 9.09, 10.58], [3.6, 3.25, 10.42], [4.52, 0.78, 0.81], [10.32, 2.33, 9.88], [2.05, 10.62, 8.16], [8.78, 3.58, 5.44], [3.71, 0.19, 9.75], [4.35, 4.63, 5.56], [9.26, 1.38, 7.7], [5.46, 4.01, 2.93], [3.11, 6.31, 7.31], [5.07, 7.64, 1.45], [7.8, 8.3, 1.89], [4.74, 2.3, 6.55], [2.11, 6.04, 5.08], [8.79, 0.39, 10.09], [4.57, 5.15, 1.02], [0.39, 8.66, 8.47], [7.69, 4.6, 0.53], [8.36, 10.53, 6.1], [1.81, 1.87, 3.63], [4.18, 2.38, 4.18], [5.78, 4.39, 9.8], [1.73, 1.39, 10.23], [6.95, 10.79, 8.66], [1.49, 10.34, 4.03], [4.35, 9.45, 5.23], [6.39, 2.93, 4.89], [3.05, 1.97, 8.19], [10.72, 0.4, 0.53], [4.06, 4.15, 8.07], [3.48, 9.53, 1.37], [3.54, 2.57, 1.83], [6.78, 6.11, 2.2], [10.19, 3.25, 3.35], [1.3, 5.97, 9.17], [9.99, 9.95, 4.43], [4.39, 6.11, 3.37], [6.71, 0.64, 0.09], [3.93, 6.06, 9.78], [2.63, 8.03, 8.98], [6.43, 6.64, 10.65], [5.83, 0.49, 5.13], [5.83, 8.12, 3.71], [8.56, 7.92, 4.21], [0.78, 1.91, 7.74], [7.19, 10.01, 3.74], [2.72, 7.27, 0.73], [5.73, 6.24, 7.86], [1.68, 4.41, 7.31], [10.62, 0.85, 2.84], [0.37, 7.02, 0.14], [7.06, 1.51, 6.93], [2.66, 0.59, 5.86], [0.53, 4.18, 5.13], [0.22, 7.55, 4.38], [10.91, 10.47, 6.74], [9.7, 5.77, 5.08], [9.8, 8.24, 6.37]], "Nb": [[9.75, 6.88, 8.88], [9.98, 4.08, 7.77], [10.89, 1.6, 5.39], [4.03, 0.04, 3.31], [6.78, 8.52, 6.3], [1.63, 9.6, 10.63], [2.9, 8.1, 3.38], [8.33, 1.32, 4.13], [2.57, 4.35, 3.19], [4.7, 10.8, 7.39], [6.79, 3.94, 7.34], [8.77, 2.29, 1.22], [0.71, 2.96, 1.24]], "Zr": [[6.85, 5.7, 4.83], [1.99, 8.62, 6.27], [9.73, 5.67, 2.28], [5.01, 8.94, 10.09], [10.88, 8.96, 2.11]]}}, "density": {"method": "The volume that VASP's r²SCAN gave after the learned potential's quench.", "known_error": "Against 31 measured amorphous metals it was 3% high on average, and its root-mean-square error in a change was 9%.", "g_per_cm3": 7.96}}